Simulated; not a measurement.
{"series": "Ions by the loss of X from NbX, in the gas", "what_changes": "the ligand X", "about": "These values are gathered from the members' own records, and the series may have further members that aren't given here. A pair of members is compared in the methods that have both. The methods disagree on it if two put it in opposite orders, each by more than any stated margin, and it's otherwise too close to tell if one is within that margin. Signs are counted likewise. A percentage is null where the mean size is within the margin. Agreement between methods doesn't show that they're right.", "quantities": [{"quantity": "the threshold at 0 K of dissociative attachment, with the electron on what is lost, in eV", "methods_and_checks": ["A threshold is the least energy that an electron has to bring for the parts at rest, with no barrier or resonance calculated, and a negative one means that the step gives out energy. Single points in PySCF, in a triple-zeta basis with diffuse functions (quadruple zeta for CCSD(T)), on ωB97X-D3(BJ) structures, with a shared spin–orbit shift and, unless the value is vertical, zero-point energy. A member may never have been made. Each ion has the lowest form that any start reached. Other isomers weren't searched for, and may lie lower. Thresholds of attachment aren't checked against measurements."], "members": [{"member": "e⁻ + NbH → Nb + H⁻ (X = H)", "ωB97M-V": 1.9, "PBE0-D3(BJ)": 1.96, "r²SCAN-D4": 1.92, "B2GP-PLYP-D3(BJ)": 2.15, "CCSD(T)": 1.97}, {"member": "e⁻ + NbMe → Nb + CH3⁻ (X = Me)", "ωB97M-V": 2.47, "PBE0-D3(BJ)": 2.55, "r²SCAN-D4": 2.5, "B2GP-PLYP-D3(BJ)": 2.6, "CCSD(T)": 2.48}, {"member": "e⁻ + NbF → Nb + F⁻ (X = F)", "ωB97M-V": 2.54, "PBE0-D3(BJ)": 2.47, "r²SCAN-D4": 2.55, "B2GP-PLYP-D3(BJ)": 2.54, "CCSD(T)": 2.56}, {"member": "e⁻ + NbCl → Nb + Cl⁻ (X = Cl)", "ωB97M-V": 0.95, "PBE0-D3(BJ)": 0.94, "r²SCAN-D4": 0.94, "B2GP-PLYP-D3(BJ)": 1.07, "CCSD(T)": 0.99}, {"member": "e⁻ + NbBr → Nb + Br⁻ (X = Br)", "ωB97M-V": 0.6, "PBE0-D3(BJ)": 0.59, "r²SCAN-D4": 0.59, "B2GP-PLYP-D3(BJ)": 0.77, "CCSD(T)": 0.63}, {"member": "e⁻ + NbI → Nb + I⁻ (X = I)", "ωB97M-V": 0.18, "PBE0-D3(BJ)": 0.2, "r²SCAN-D4": 0.17, "B2GP-PLYP-D3(BJ)": 0.44, "CCSD(T)": 0.22}, {"member": "e⁻ + Nb(NH2) → Nb + NH2⁻ (X = NH2, amido)", "ωB97M-V": 3.17, "PBE0-D3(BJ)": 3.25, "r²SCAN-D4": 3.23, "B2GP-PLYP-D3(BJ)": 3.27, "CCSD(T)": 3.19}, {"member": "e⁻ + Nb(NMe2) → Nb + NMe2⁻ (X = NMe2, dimethylamido)", "ωB97M-V": 2.88, "PBE0-D3(BJ)": 2.98, "r²SCAN-D4": 2.94, "B2GP-PLYP-D3(BJ)": 3.12, "CCSD(T)": 3.06}, {"member": "e⁻ + Nb(NEt2) → Nb + NEt2⁻ (X = NEt2, diethylamido)", "ωB97M-V": 2.63, "PBE0-D3(BJ)": 2.75, "r²SCAN-D4": 2.69, "B2GP-PLYP-D3(BJ)": 2.89, "CCSD(T)": 2.82}, {"member": "e⁻ + Nb(OH) → Nb + OH⁻ (X = OH, hydroxo)", "ωB97M-V": 3.0, "PBE0-D3(BJ)": 3.01, "r²SCAN-D4": 3.03, "B2GP-PLYP-D3(BJ)": 3.04, "CCSD(T)": 3.01}, {"member": "e⁻ + Nb(OMe) → Nb + OCH3⁻ (X = OMe, methoxo)", "ωB97M-V": 2.67, "PBE0-D3(BJ)": 2.66, "r²SCAN-D4": 2.69, "B2GP-PLYP-D3(BJ)": 2.82, "CCSD(T)": 2.78}, {"member": "e⁻ + Nb(OEt) → Nb + OEt⁻ (X = OEt, ethoxo)", "ωB97M-V": 2.57, "PBE0-D3(BJ)": 2.55, "r²SCAN-D4": 2.56, "B2GP-PLYP-D3(BJ)": 2.72, "CCSD(T)": 2.67}, {"member": "e⁻ + Nb(SH) → Nb + SH⁻ (X = SH, sulfanyl)", "ωB97M-V": 1.25, "PBE0-D3(BJ)": 1.35, "r²SCAN-D4": 1.34, "B2GP-PLYP-D3(BJ)": 1.46, "CCSD(T)": 1.32}], "agreement": {"margin": 0.05, "all methods": {"on_each_member's_sign": {"agree": 13, "disagree": 0}, "on_each_pair's_order": {"agree": 73, "disagree": 2, "too_close_to_tell": 3}}, "PBE0-D3(BJ) against ωB97M-V": {"on_each_member's_sign": {"agree": 13, "disagree": 0}, "on_each_pair's_order": {"agree": 73, "disagree": 1, "too_close_to_tell": 4}, "mean_difference": 0.0346, "mean_absolute_difference_as_percent_of_the_mean_size": 2.6, "mean_absolute_difference_in_changes_between_members_as_percent_of_their_mean_size": 6.2}, "r²SCAN-D4 against ωB97M-V": {"on_each_member's_sign": {"agree": 13, "disagree": 0}, "on_each_pair's_order": {"agree": 75, "disagree": 0, "too_close_to_tell": 3}, "mean_difference": 0.0262, "mean_absolute_difference_as_percent_of_the_mean_size": 1.6, "mean_absolute_difference_in_changes_between_members_as_percent_of_their_mean_size": 3.4}, "B2GP-PLYP-D3(BJ) against ωB97M-V": {"on_each_member's_sign": {"agree": 13, "disagree": 0}, "on_each_pair's_order": {"agree": 74, "disagree": 2, "too_close_to_tell": 2}, "mean_difference": 0.16, "mean_absolute_difference_as_percent_of_the_mean_size": 7.8, "mean_absolute_difference_in_changes_between_members_as_percent_of_their_mean_size": 8.7}, "CCSD(T) against ωB97M-V": {"on_each_member's_sign": {"agree": 13, "disagree": 0}, "on_each_pair's_order": {"agree": 75, "disagree": 0, "too_close_to_tell": 3}, "mean_difference": 0.0685, "mean_absolute_difference_as_percent_of_the_mean_size": 3.3, "mean_absolute_difference_in_changes_between_members_as_percent_of_their_mean_size": 6.1}}}, {"quantity": "the threshold at 0 K of dissociative ionisation, in eV", "methods_and_checks": ["A threshold is the least energy that an electron has to bring for the parts at rest, with no barrier or resonance calculated, and a negative one means that the step gives out energy. Single points in PySCF, in a triple-zeta basis with diffuse functions (quadruple zeta for CCSD(T)), on ωB97X-D3(BJ) structures, with a shared spin–orbit shift and, unless the value is vertical, zero-point energy. A member may never have been made. Each ion has the lowest form that any start reached. Other isomers weren't searched for, and may lie lower. The check that follows covers only the members that are marked as within it. On 16 measured thresholds of dissociative ionisation (of halomethanes, three hydrides and three carbonyls), ωB97M-V is off by a mean of 0.25 eV (2.1%), which passes the limit of 3% that was set beforehand, as do its trends."], "members": [{"member": "e⁻ + NbH → Nb⁺ + H + 2 e⁻ (X = H)", "note": "One determinant may give only part of the spin–orbit lowering of the free Nb⁺, so thresholds that produce it may be too high.", "ωB97M-V": 9.25, "PBE0-D3(BJ)": 9.42, "r²SCAN-D4": 9.67, "B2GP-PLYP-D3(BJ)": 9.32, "CCSD(T)": 9.45}, {"member": "e⁻ + NbMe → Nb⁺ + CH3 + 2 e⁻ (X = Me)", "note": "One determinant may give only part of the spin–orbit lowering of the free Nb⁺, so thresholds that produce it may be too high.", "ωB97M-V": 9.11, "PBE0-D3(BJ)": 9.35, "r²SCAN-D4": 9.44, "B2GP-PLYP-D3(BJ)": 9.22, "CCSD(T)": 9.3}, {"member": "e⁻ + NbF → Nb⁺ + F + 2 e⁻ (X = F)", "note": "One determinant may give only part of the spin–orbit lowering of the free Nb⁺, so thresholds that produce it may be too high.", "ωB97M-V": 12.46, "PBE0-D3(BJ)": 12.57, "r²SCAN-D4": 12.91, "B2GP-PLYP-D3(BJ)": 12.55, "CCSD(T)": 12.66}, {"member": "e⁻ + NbCl → Nb⁺ + Cl + 2 e⁻ (X = Cl)", "note": "One determinant may give only part of the spin–orbit lowering of the free Nb⁺, so thresholds that produce it may be too high.", "ωB97M-V": 11.12, "PBE0-D3(BJ)": 11.33, "r²SCAN-D4": 11.58, "B2GP-PLYP-D3(BJ)": 11.24, "CCSD(T)": 11.28}, {"member": "e⁻ + NbBr → Nb⁺ + Br + 2 e⁻ (X = Br)", "note": "The spin–orbit shift, which is only rough for a transition metal's ions, is 0.14 eV for this value. One determinant may give only part of the spin–orbit lowering of the free Nb⁺, so thresholds that produce it may be too high.", "ωB97M-V": 10.42, "PBE0-D3(BJ)": 10.73, "r²SCAN-D4": 10.99, "B2GP-PLYP-D3(BJ)": 10.67, "CCSD(T)": 10.65}, {"member": "e⁻ + NbI → Nb⁺ + I + 2 e⁻ (X = I)", "note": "The spin–orbit shift, which is only rough for a transition metal's ions, is 0.25 eV for this value. One determinant may give only part of the spin–orbit lowering of the free Nb⁺, so thresholds that produce it may be too high.", "ωB97M-V": 9.69, "PBE0-D3(BJ)": 10.05, "r²SCAN-D4": 10.24, "B2GP-PLYP-D3(BJ)": 10.02, "CCSD(T)": 9.92}, {"member": "e⁻ + Nb(NH2) → Nb⁺ + NH2 + 2 e⁻ (X = NH2, amido)", "note": "One determinant may give only part of the spin–orbit lowering of the free Nb⁺, so thresholds that produce it may be too high.", "ωB97M-V": 10.42, "PBE0-D3(BJ)": 10.67, "r²SCAN-D4": 10.83, "B2GP-PLYP-D3(BJ)": 10.58, "CCSD(T)": 10.67}, {"member": "e⁻ + Nb(NMe2) → Nb⁺ + NMe2 + 2 e⁻ (X = NMe2, dimethylamido)", "note": "ωB97M-V is 0.40 eV from CCSD(T) for this value, so the main value is unsure. One determinant may give only part of the spin–orbit lowering of the free Nb⁺, so thresholds that produce it may be too high.", "ωB97M-V": 9.93, "PBE0-D3(BJ)": 10.25, "r²SCAN-D4": 10.41, "B2GP-PLYP-D3(BJ)": 10.25, "CCSD(T)": 10.33}, {"member": "e⁻ + Nb(NEt2) → Nb⁺ + NEt2 + 2 e⁻ (X = NEt2, diethylamido)", "note": "ωB97M-V is 0.44 eV from CCSD(T) for this value, so the main value is unsure. One determinant may give only part of the spin–orbit lowering of the free Nb⁺, so thresholds that produce it may be too high.", "ωB97M-V": 9.87, "PBE0-D3(BJ)": 10.2, "r²SCAN-D4": 10.36, "B2GP-PLYP-D3(BJ)": 10.22, "CCSD(T)": 10.31}, {"member": "e⁻ + Nb(OH) → Nb⁺ + OH + 2 e⁻ (X = OH, hydroxo)", "note": "One determinant may give only part of the spin–orbit lowering of the free Nb⁺, so thresholds that produce it may be too high.", "ωB97M-V": 11.29, "PBE0-D3(BJ)": 11.46, "r²SCAN-D4": 11.72, "B2GP-PLYP-D3(BJ)": 11.44, "CCSD(T)": 11.55}, {"member": "e⁻ + Nb(OMe) → Nb⁺ + OCH3 + 2 e⁻ (X = OMe, methoxo)", "note": "ωB97M-V is 0.36 eV from CCSD(T) for this value, so the main value is unsure. One determinant may give only part of the spin–orbit lowering of the free Nb⁺, so thresholds that produce it may be too high.", "ωB97M-V": 10.72, "PBE0-D3(BJ)": 10.91, "r²SCAN-D4": 11.15, "B2GP-PLYP-D3(BJ)": 10.98, "CCSD(T)": 11.08}, {"member": "e⁻ + Nb(OEt) → Nb⁺ + OEt + 2 e⁻ (X = OEt, ethoxo)", "note": "ωB97M-V is 0.38 eV from CCSD(T) for this value, so the main value is unsure. One determinant may give only part of the spin–orbit lowering of the free Nb⁺, so thresholds that produce it may be too high. Its own record has more doubts.", "ωB97M-V": 10.7, "PBE0-D3(BJ)": 10.89, "r²SCAN-D4": 11.13, "B2GP-PLYP-D3(BJ)": 10.99, "CCSD(T)": 11.08}, {"member": "e⁻ + Nb(SH) → Nb⁺ + SH + 2 e⁻ (X = SH, sulfanyl)", "note": "One determinant may give only part of the spin–orbit lowering of the free Nb⁺, so thresholds that produce it may be too high.", "ωB97M-V": 10.1, "PBE0-D3(BJ)": 10.42, "r²SCAN-D4": 10.62, "B2GP-PLYP-D3(BJ)": 10.3, "CCSD(T)": 10.33}], "agreement": {"margin": 0.05, "all methods": {"on_each_member's_sign": {"agree": 13, "disagree": 0}, "on_each_pair's_order": {"agree": 73, "disagree": 0, "too_close_to_tell": 5}}, "PBE0-D3(BJ) against ωB97M-V": {"on_each_member's_sign": {"agree": 13, "disagree": 0}, "on_each_pair's_order": {"agree": 75, "disagree": 0, "too_close_to_tell": 3}, "mean_difference": 0.244, "mean_absolute_difference_as_percent_of_the_mean_size": 2.3, "mean_absolute_difference_in_changes_between_members_as_percent_of_their_mean_size": 8.8}, "r²SCAN-D4 against ωB97M-V": {"on_each_member's_sign": {"agree": 13, "disagree": 0}, "on_each_pair's_order": {"agree": 75, "disagree": 0, "too_close_to_tell": 3}, "mean_difference": 0.459, "mean_absolute_difference_as_percent_of_the_mean_size": 4.4, "mean_absolute_difference_in_changes_between_members_as_percent_of_their_mean_size": 7.0}, "B2GP-PLYP-D3(BJ) against ωB97M-V": {"on_each_member's_sign": {"agree": 13, "disagree": 0}, "on_each_pair's_order": {"agree": 74, "disagree": 0, "too_close_to_tell": 4}, "mean_difference": 0.208, "mean_absolute_difference_as_percent_of_the_mean_size": 2.0, "mean_absolute_difference_in_changes_between_members_as_percent_of_their_mean_size": 11.2}, "CCSD(T) against ωB97M-V": {"on_each_member's_sign": {"agree": 13, "disagree": 0}, "on_each_pair's_order": {"agree": 73, "disagree": 0, "too_close_to_tell": 5}, "mean_difference": 0.272, "mean_absolute_difference_as_percent_of_the_mean_size": 2.6, "mean_absolute_difference_in_changes_between_members_as_percent_of_their_mean_size": 9.9}}}, {"quantity": "the threshold at 0 K of dissociative attachment, with the electron on what remains, in eV", "methods_and_checks": ["A threshold is the least energy that an electron has to bring for the parts at rest, with no barrier or resonance calculated, and a negative one means that the step gives out energy. Single points in PySCF, in a triple-zeta basis with diffuse functions (quadruple zeta for CCSD(T)), on ωB97X-D3(BJ) structures, with a shared spin–orbit shift and, unless the value is vertical, zero-point energy. A member may never have been made. Each ion has the lowest form that any start reached. Other isomers weren't searched for, and may lie lower. Thresholds of attachment aren't checked against measurements."], "members": [{"member": "e⁻ + NbH → Nb⁻ + H (X = H)", "note": "One determinant may give only part of the spin–orbit lowering of the free Nb⁻, so thresholds that produce it may be too high.", "ωB97M-V": 1.96, "PBE0-D3(BJ)": 2.06, "r²SCAN-D4": 2.13, "B2GP-PLYP-D3(BJ)": 1.98, "CCSD(T)": 1.84}, {"member": "e⁻ + NbMe → Nb⁻ + CH3 (X = Me)", "note": "One determinant may give only part of the spin–orbit lowering of the free Nb⁻, so thresholds that produce it may be too high.", "ωB97M-V": 1.82, "PBE0-D3(BJ)": 1.98, "r²SCAN-D4": 1.9, "B2GP-PLYP-D3(BJ)": 1.87, "CCSD(T)": 1.68}, {"member": "e⁻ + NbF → Nb⁻ + F (X = F)", "note": "One determinant may give only part of the spin–orbit lowering of the free Nb⁻, so thresholds that produce it may be too high.", "ωB97M-V": 5.18, "PBE0-D3(BJ)": 5.2, "r²SCAN-D4": 5.37, "B2GP-PLYP-D3(BJ)": 5.21, "CCSD(T)": 5.05}, {"member": "e⁻ + NbCl → Nb⁻ + Cl (X = Cl)", "note": "One determinant may give only part of the spin–orbit lowering of the free Nb⁻, so thresholds that produce it may be too high.", "ωB97M-V": 3.83, "PBE0-D3(BJ)": 3.97, "r²SCAN-D4": 4.04, "B2GP-PLYP-D3(BJ)": 3.9, "CCSD(T)": 3.66}, {"member": "e⁻ + NbBr → Nb⁻ + Br (X = Br)", "note": "The spin–orbit shift, which is only rough for a transition metal's ions, is 0.13 eV for this value. One determinant may give only part of the spin–orbit lowering of the free Nb⁻, so thresholds that produce it may be too high.", "ωB97M-V": 3.13, "PBE0-D3(BJ)": 3.37, "r²SCAN-D4": 3.45, "B2GP-PLYP-D3(BJ)": 3.33, "CCSD(T)": 3.04}, {"member": "e⁻ + NbI → Nb⁻ + I (X = I)", "note": "The spin–orbit shift, which is only rough for a transition metal's ions, is 0.25 eV for this value. One determinant may give only part of the spin–orbit lowering of the free Nb⁻, so thresholds that produce it may be too high.", "ωB97M-V": 2.4, "PBE0-D3(BJ)": 2.68, "r²SCAN-D4": 2.7, "B2GP-PLYP-D3(BJ)": 2.67, "CCSD(T)": 2.31}, {"member": "e⁻ + Nb(NH2) → Nb⁻ + NH2 (X = NH2, amido)", "note": "One determinant may give only part of the spin–orbit lowering of the free Nb⁻, so thresholds that produce it may be too high.", "ωB97M-V": 3.13, "PBE0-D3(BJ)": 3.3, "r²SCAN-D4": 3.29, "B2GP-PLYP-D3(BJ)": 3.23, "CCSD(T)": 3.06}, {"member": "e⁻ + Nb(NMe2) → Nb⁻ + NMe2 (X = NMe2, dimethylamido)", "note": "One determinant may give only part of the spin–orbit lowering of the free Nb⁻, so thresholds that produce it may be too high.", "ωB97M-V": 2.65, "PBE0-D3(BJ)": 2.88, "r²SCAN-D4": 2.87, "B2GP-PLYP-D3(BJ)": 2.9, "CCSD(T)": 2.72}, {"member": "e⁻ + Nb(NEt2) → Nb⁻ + NEt2 (X = NEt2, diethylamido)", "note": "One determinant may give only part of the spin–orbit lowering of the free Nb⁻, so thresholds that produce it may be too high.", "ωB97M-V": 2.59, "PBE0-D3(BJ)": 2.84, "r²SCAN-D4": 2.82, "B2GP-PLYP-D3(BJ)": 2.88, "CCSD(T)": 2.7}, {"member": "e⁻ + Nb(OH) → Nb⁻ + OH (X = OH, hydroxo)", "note": "One determinant may give only part of the spin–orbit lowering of the free Nb⁻, so thresholds that produce it may be too high.", "ωB97M-V": 4.0, "PBE0-D3(BJ)": 4.09, "r²SCAN-D4": 4.18, "B2GP-PLYP-D3(BJ)": 4.1, "CCSD(T)": 3.93}, {"member": "e⁻ + Nb(OMe) → Nb⁻ + OCH3 (X = OMe, methoxo)", "note": "One determinant may give only part of the spin–orbit lowering of the free Nb⁻, so thresholds that produce it may be too high.", "ωB97M-V": 3.43, "PBE0-D3(BJ)": 3.54, "r²SCAN-D4": 3.61, "B2GP-PLYP-D3(BJ)": 3.64, "CCSD(T)": 3.47}, {"member": "e⁻ + Nb(OEt) → Nb⁻ + OEt (X = OEt, ethoxo)", "note": "One determinant may give only part of the spin–orbit lowering of the free Nb⁻, so thresholds that produce it may be too high. OEt keeps 1 imaginary mode, of up to 64i cm⁻¹, which pushing the atoms that way didn't remove.", "ωB97M-V": 3.41, "PBE0-D3(BJ)": 3.52, "r²SCAN-D4": 3.59, "B2GP-PLYP-D3(BJ)": 3.65, "CCSD(T)": 3.47}, {"member": "e⁻ + Nb(SH) → Nb⁻ + SH (X = SH, sulfanyl)", "note": "One determinant may give only part of the spin–orbit lowering of the free Nb⁻, so thresholds that produce it may be too high.", "ωB97M-V": 2.81, "PBE0-D3(BJ)": 3.05, "r²SCAN-D4": 3.08, "B2GP-PLYP-D3(BJ)": 2.96, "CCSD(T)": 2.72}], "agreement": {"margin": 0.05, "all methods": {"on_each_member's_sign": {"agree": 13, "disagree": 0}, "on_each_pair's_order": {"agree": 73, "disagree": 0, "too_close_to_tell": 5}}, "PBE0-D3(BJ) against ωB97M-V": {"on_each_member's_sign": {"agree": 13, "disagree": 0}, "on_each_pair's_order": {"agree": 75, "disagree": 0, "too_close_to_tell": 3}, "mean_difference": 0.165, "mean_absolute_difference_as_percent_of_the_mean_size": 5.3, "mean_absolute_difference_in_changes_between_members_as_percent_of_their_mean_size": 8.9}, "r²SCAN-D4 against ωB97M-V": {"on_each_member's_sign": {"agree": 13, "disagree": 0}, "on_each_pair's_order": {"agree": 75, "disagree": 0, "too_close_to_tell": 3}, "mean_difference": 0.207, "mean_absolute_difference_as_percent_of_the_mean_size": 6.7, "mean_absolute_difference_in_changes_between_members_as_percent_of_their_mean_size": 6.9}, "B2GP-PLYP-D3(BJ) against ωB97M-V": {"on_each_member's_sign": {"agree": 13, "disagree": 0}, "on_each_pair's_order": {"agree": 75, "disagree": 0, "too_close_to_tell": 3}, "mean_difference": 0.152, "mean_absolute_difference_as_percent_of_the_mean_size": 4.9, "mean_absolute_difference_in_changes_between_members_as_percent_of_their_mean_size": 11.0}, "CCSD(T) against ωB97M-V": {"on_each_member's_sign": {"agree": 13, "disagree": 0}, "on_each_pair's_order": {"agree": 73, "disagree": 0, "too_close_to_tell": 5}, "mean_difference": -0.0531, "mean_absolute_difference_as_percent_of_the_mean_size": 3.1, "mean_absolute_difference_in_changes_between_members_as_percent_of_their_mean_size": 10.0}}}]}